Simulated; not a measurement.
{"formula": "Ni", "space_group": "Fm-3m", "property": "the elastic constants, and the bulk, shear and Young's moduli", "method": {"name": "small strains, starting from the crystal as relaxed in RPBE", "program": "our DFT code", "run_in": "RPBE", "as_run": ["Our DFT code strained the relaxed crystal, in RPBE."], "in_general": "The cell is strained slightly along each independent direction, its atoms are relaxed, and the elastic constants are read from the stresses, in the ground state's own method and magnetic order. The moduli are Hill's means for a dense polycrystal at 0 K. They say how a perfect crystal gives at first, and nothing of when it yields or breaks. Our DFT code, VASP or ABINIT gives the forces and stresses, and our own scripts fit the constants to them. Outside our DFT code they also relax the atoms, and they correct VASP's stress for its cutoff."}, "notes": ["Our DFT code strained the relaxed crystal, in RPBE."], "structure": {"cell": {"a": 3.553}, "sites": [["Ni", "4a", 0, 0, 0]], "relaxed_in": "RPBE", "starting_structure": "a measured one from the Crystallography Open Database"}, "values": {"bulk_modulus_in_GPa": 180, "shear_modulus_in_GPa": 90, "Young's_modulus_in_GPa": 231}, "notes_on_the_results": {"notes": ["Elastic constants in GPa (atoms relaxed under strains of about 2%): C₁₁ = 255, C₁₂ = 142, C₄₄ = 123.", "A polycrystal, by Hill's mean: bulk modulus 180 GPa, shear modulus 89.8 GPa, Young's modulus 231 GPa, Poisson's ratio 0.29."]}, "run_times": {"this_calculation": ["Our DFT code, RPBE relaxation in a fixed cell for the elastic constants, 2 runs (1 atom, 32×32×32 k-mesh, spin-polarised, 1 step): 21 to 31 s each on 16 vCPUs.", "Our DFT code, RPBE relaxation in a fixed cell for the elastic constants (1 atom, 32×32×32 k-mesh, spin-polarised, 1 step): 6 s on 4 vCPUs (AMD EPYC).", "Together these used 14 vCPU-minutes."]}}